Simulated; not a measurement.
{"formula": "Ba4PtTi2O10", "space_group": "Cmce", "property": "point defect", "of": {"defect": "Al on Ti's site"}, "method": {"name": "HSE06 supercell at one k-point, with the atoms held where r²SCAN left them after a search in PBEsol, and corrected for its size", "program": "VASP 6.6.1, with our DFT code for the band gap and the permittivities, and pydefect 0.10.1 for the correction", "known_error": "Only two deep acceptors' levels were checked, which were 0.06 and 0.13 eV deeper than measured; it binds localised holes less deeply than our study in r²SCAN, by up to 2 eV in the widest gaps."}, "notes": ["Charges from +1 to −1 were calculated, in a supercell of 102 atoms whose images lie 11.0 Å apart. There, at one mean-value k-point, away from Γ, VASP relaxed ten defect structures with PBEsol, and then, with r²SCAN, the best at each charge that the defect held. A relaxation stops, often at its first step in the second functional, once it is predicted to gain under 4 meV more in the first or 8 meV in the second, and that gain is counted. One that runs out of steps may have up to 50 meV left. The size correction (after Kumagai and Oba) uses a static permittivity of 17 to 35 by axis.", "This Al has no valence electron left to give once the defect's charge is −1, so at +1 the further holes are on the host's atoms. Only the nearest neighbours are listed, so longer bonds may be left out.", "In such a compound of Pt and Ti, HSE06's gap may be too wide as well as too narrow, and the levels' depths err with it.", "The remaining notes are on the crystal's structure and ground state.", "In our tests on compounds of Rh, Ir, Pd, Pt or Au with oxygen or a halogen, the gap in r²SCAN was typically 30 to 50% narrower than HSE06's, which may itself be too wide.", "With spin–orbit coupling a gap in r²SCAN is usually too narrow, so it needn't be nearer the real one than the gap without."], "caution": "Some of these results are doubtful; see the notes after them.", "values": {"host_band_gap_eV": 3.71, "stable_charges": [1, -1], "further_charges_may_be_stable": true, "transition_levels": [{"charges": "+1/-1", "above_valence_band_eV": 0.57, "below_conduction_band_eV": 3.13}]}, "structure": {"cell": {"a": 5.786, "b": 13.403, "c": 13.134}, "sites": [["Ba", "8f", 0, 0.0306, 0.3593], ["Ba", "8f", 0, 0.2346, 0.1049], ["Pt", "4a", 0, 0, 0], ["Ti", "8f", 0, 0.1368, 0.8444], ["O", "8e", 0.25, 0.3767, 0.25], ["O", "8f", 0, 0.0352, 0.151], ["O", "8f", 0, 0.2302, 0.351], ["O", "16g", 0.2251, 0.1095, 0.9615]], "relaxed_in": "r²SCAN", "starting_structure": "a calculated one from the Materials Project"}, "ground_state": {"method": "r²SCAN", "program": "our DFT code", "energy_above_hull_meV_per_atom": 0, "magnetic_order": "none"}, "notes_on_the_results": {"notes": ["VASP then ran HSE06 on three of the defect's structures and on the perfect cell, with the atoms held. Those are the states that were stable in r²SCAN or might become so, and the hybrid hasn't tested any other charge. The valence-band top is the perfect cell's highest level, moved by r²SCAN's step from its k-point to the true top, and the gap of 3.7 eV is HSE06's by our DFT code. These values leave out spin–orbit coupling, which narrows the ground state's gap by 0.11 eV.", "As the Fermi level rises through the gap, the defect's charge goes from +1 to −1. (+1/−1) lies 0.57 eV above the valence-band top and 3.13 eV below the conduction-band bottom. It takes more than one electron at once, but there the charge 0 lies 0.01 eV higher, so near that a negative U isn't shown.", "Counting from the valence-band top, the study from r²SCAN's energies, in the same gap, has (+1/0) unsettled at 0.12 eV; (0/−1) at 0.81 eV. That study's energy at a charge of 0 isn't plain r²SCAN's, whose self-interaction tends to spread a carrier. The trapped hole's energy is taken from its orbital, as calculated in the same structure without that carrier.", "At a charge of −1, it has 5 O at 1.82 to 1.98 Å, where Ti had 5 O at 1.78 to 2.05 Å. At a charge of +1, it has 6 O at 1.83 to 1.97 Å, where Ti had 5 O at 1.78 to 2.05 Å, and lies 0.3 Å off the site, and one O atom has moved 1.0 Å off its site, and two O have formed a bond of 1.54 Å.", "At a charge of +1, HSE06 leaves a force of 0.8 eV/Å, net of any in the perfect cell, on an atom, so that state might gain up to some tenths of an eV by relaxing. With self-interaction taken out, the study in r²SCAN traps a hole 0.81 eV from the valence-band top, at a charge of 0. Methods can differ by half an eV or more on such a carrier, even on one structure.", "The remaining notes are on the crystal's structure and ground state.", "The ground state's band edges weren't searched for again with spin–orbit coupling, so its gap with that may be too wide."]}, "run_times": {"this_property": ["Our DFT code, HSE06 single point with band energies (34 atoms, 24 k-points, bands at 1 k-point): 3.3 min on 32 vCPUs (AMD EPYC).", "Our DFT code, r²SCAN single point with band energies (34 atoms, 75 k-points, bands at 4 k-points): 15 s on 16 vCPUs (AMD EPYC).", "Our DFT code, r²SCAN DFPT Γ-point phonons, permittivity and Born charges with their ground state (34 atoms, 30 k-points, further k-points of its own for the field's response): 3.3 min on 16 vCPUs (AMD EPYC).", "pydefect, finite-size charge corrections, 20 runs: 2 to 5 s each on 4 vCPUs (AMD EPYC), summing to 65 s.", "Its runs, timed or not, include those on the perfect crystal, and the semilocal search for the defect's structures."]}}